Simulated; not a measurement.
{"film": "Ni", "face": "Ni(111)", "precursor": "Ni(iPr-dad)2", "co_reactants": ["H2O"], "abbreviations": {"iPr-dad": "1,4-diisopropyl-1,4-diazabutadiene, C8H16N2"}, "about": "A calculated cycle of thermal atomic layer deposition (ALD), in growth on one face of the film itself, so it says nothing of nucleation on another material. Its values are calculated, and use a measurement only where they say so. The precursor and the process may never have been tried, and volatility wasn't calculated. * marks an adsorbed species, (g) a gas and (s) a solid. Formulas show which atoms are joined, and no multiple bonds.", "caveat": "In rev-vdW-DF2's tests of this slab with Cl, CO and an adatom, a finer k-mesh than the energies' moved an energy of adsorption by up to 0.01 eV (0.8%), a wider cell (where the site was the same) by 0.007 eV (0.4%), and more held layers by 0.01 eV (0.6%), where the percentages are of those energies' mean size. r²SCAN+rVV10 makes the clean slab a stronger magnet than rev-vdW-DF2 does (0.81 μB an atom against 0.65), and can stand apart on it: counted from CH₄ and H₂, it puts a C atom 0.48 eV higher, against at most 0.13 on the pure metals without spin.", "series": ["Thermal ALD on Ni(111) with H2O, in which the metal's precursor changes", "Thermal ALD on Ni(111) from Ni(iPr-dad)2, in which the co-reactant changes", "Thermal ALD from Ni(iPr-dad)2 and H2O, in which the film or its face changes"], "conditions": "Ni(iPr-dad)2 at 10 Pa for 2 s, then H2O at 100 Pa for 10 s, each followed by 5 s in vacuum.", "method": {"slab": "The slab was cut from the crystal at rev-vdW-DF2's lattice (a = 3.497 Å), and is 6.1 Å thick, with its lowest 50% of atoms held. It's a magnet in rev-vdW-DF2, with up to 0.7 μB on an atom, and the learned potentials that proposed its structures take no spin.", "dft": "Plane-wave PAW DFT in our DFT code. Each adsorbed fragment and each step was calculated alone on a slab about 11 to 14 Å wide. Learned potentials proposed poses and paths, and rev-vdW-DF2 gave the structures and the adsorbates' harmonic vibrations. r²SCAN+rVV10, optB88-vdW and RPBE are single points on those. optB88-vdW is close kin to rev-vdW-DF2, so their agreement shows little. RPBE has no dispersion, and can leave a molecule unbound on those structures, which acts as a false barrier to its landing, so its kinetics means little for bulky precursors.", "network": "The steps were listed by rule: the loss of each ligand, the scissions of small fragments, chosen transfers of H and of ligands, and the ways to volatile products. A step outside that list may be faster. A metal complex or silane that any of our cycles doses is taken only in the pose in which it lands, even where a step makes it on the face. Some have a form that is lower by 0.2 to about 2 eV, so such a step can be far too slow. A larger ligand breaks down only by the one or two routes that a rough search with the learned potential PET-MAD found easiest, and takes H in one order. That choice matters: for one Ru precursor, adding other cycles' carbon fragments cut the growth 7 to 600 times, and the precursor's own deposition thousands of times.", "rates": "Harmonic transition-state theory, on the adsorbates' own modes less a saddle's lowest, with those under 50 cm⁻¹ raised to that, and ideal gases with their full entropy. There's no tunnelling, and equivalent paths count once. Diffusion and a molecule's landing in its adsorbed state are assumed to have no barrier. An atom joins or leaves a solid, with no barrier, as a bare adatom. On a flat face a lone one usually lies well above the solid, so the last ligand may leave more easily at a real step or island. A metal atom can also do so with one of the face's O, as at a kink, and in a further run with one halogen. Either can give etching, which may or may not be real. Where DFT's layers of a compound film's own elements, or of Al or Zn, gather into islands, atoms also pass straight between those and the solids, which can speed etching as well as growth, though a step's values are a lone adatom's. Other atoms first have to leave theirs.", "simulation": "Our own mean-field rate equations, with 15 sites a nm² and nothing fitted to measurements, ran from the clean face for up to 100 cycles. Residues can go on building up for thousands, so even a growth that isn't marked as still changing may later fall, or stop. By-products never return, one with a metal, Si or B but no C or H leaves no faster than its vapour pressure in that functional allows (where it isn't also a reactant, and the calculated solids and 100 Pa of O2 can make it up; RPBE's is often many powers of ten above the others', and can give false etching), and the face keeps its structure. In a cycle, residues stay on top and block the face, and a solid that their chemical potentials favour is only noted. The precursor was also run by itself, on the steps that all its cycles on this face share, and once more with its metal's carbides, nitrides, oxides and phosphides free to grow and one atomic layer of the film within reach. Any carbon of its own can also become graphite, with no barrier, in a third such run, and in no other. In those three its own O, and its N except on a nitride, are crowded as its other fragments are. No other solid has a surface of its own, so the model can miss the growth of an oxide that ends a real window. The cycles ended sooner only where they repeated exactly, or were very slow to integrate. Any others are marked as still changing if their deposit varied by over 5% plus 0.005 atoms a nm² in the last 30, unless they swing. A swing's mean can depend on the time steps. Bare foreign adatoms that are under 1e-20 a site name no solid, unless the face also holds islands of them, or bare carbon chains.", "crowding": "A fragment's binding weakens as in DFT's layers of it, or of one with the same two or more atoms other than H, and steeply beyond the densest, which a small cell can make too sharp for a large ligand. Any other, and NH3, is raised by the layer's spreading pressure times its van der Waals footprint, and if it's volatile by at most its binding. Any attraction in DFT's layers is left out, unless single atoms gather into islands. A gas with a calculated vapour pressure counts as volatile above 1e-4 Pa, a sharp switch that can itself start or stop the growth. Only this cycle's own layers lend their curves, so another cycle on this face may crowd the same fragment differently. A molecule that may lie on top of the layer takes almost no room, so one that evaporates slowly can pile up past a layer. A metal complex's saddle is raised as its reactants are, and any other by the mean of its two sides. There are no hydrogen bonds between unlike species, so NH3 and H2O are hindered too much. In 5678 of our rev-vdW-DF2 calculations of a fragment or a saddle in a layer of another, made after this rule was chosen, the mean rise was 0.52 eV, and 0.80 eV by this rule, whose mean error was 0.50 eV (77% of the rises' mean size). 40% of those layers were of O, CO, Cl or F, and 75% on pure metals. A full layer can jam, since a step's products need their whole size in it, which can give a false lack of growth. Growth can be very sensitive to those sizes: making one residue 7% smaller cut one cycle's a hundredfold, and giving fragments that differ only in H their own sizes, in place of one, moved some onsets by over 200 K, in several functionals alike. The model also assumes that H crowds only H, that bare metal atoms crowd only each other, that a co-reactant's own O, N, halogen, Si, B, Al or Zn species crowd only each other (but for O beside a halide or oxide precursor), and that all the rest crowd each other. In DFT's layers those groups do crowd each other. The assumption stands in for a real layer's defects and for reactions on top of it, so the groups' amounts can add up to more than a real face holds. One further run has a single group. Where a layer was calculated in two cells, and its lone fragment binds more strongly in the wider one than in the narrower, that gain is left out, as is any smaller repulsion."}, "checks_against_measurements": ["This model missed our pass mark against published processes (70% of each outcome right, and temperatures within 50 K, better than guessing their median and 75% in order). So did an earlier version, whose cases guided its changes. It ran at its own doses, on flat faces, and is fitted to no case, but wasn't built blind to any. Growth counted, self-limited or not, at any temperature that the paper tried, unless one foreign solid stayed favoured. The figures are rev-vdW-DF2's. Its new cases are too few for a pass. Of 6 processes that grew the metal, it grew it in 3, but all of those are just old cases with one more dose. In 6 that grew an oxide or a nitride, it grew no metal, but nothing else either. For 7 precursors, its temperatures of decomposition were a mean 219 K from the published ones (42% of the absolute temperature; +162 K with its sign), or 120 K (23%; +40 K) if their carbon can become graphite, against 85 K for guessing their median. Many of the published ones are only upper bounds, and one is disputed. On the old cases, which are no test of the changes, it grew the metal in 19 of the 24 that did (RPBE in 4, and rev-vdW-DF2 in 2 if every adsorbate crowds every other), and wrongly in 3 of the 11 that didn't. It was off by 78 K (16%; +58 K) in 18 lowest reported temperatures of growth, against 47 K for guessing, and by 267 K (50%; +255 K) in 8 of decomposition, or 126 K (24%; +37 K) with graphite, against 86 K. Temperatures outside 50 to 650 °C count as those ends, and without graphite 9 of the 15 precursors didn't decompose below 650 °C. Most of the processes that grew the metal burn the ligands of Ru, Rh or Ir, and none confirms the model's growth from a chloride, or of a silicide or an aluminide.", "The model also missed our pass mark on published processes for Co, Cu, Ni, Pt, W and four nitrides, with no silicide or aluminide among them. They were listed beforehand, but the model was then changed after runs on closely related cycles, and a few weren't calculated. In rev-vdW-DF2 it grew the metal in 13 of 15 that did (7 if every adsorbate crowds every other, and 4 in RPBE), though two of those were only a Cu precursor's own decomposition. The count stayed at 13 until more of nitrogen's steps were added, which made it 14, but that came after these results had been seen, so the gain is no test. It grew the metal in just 2 of 12 more that had been set aside as poorer tests. It grew a conducting nitride in 2 of 10 that did, and only from 450 °C. Of 28 that gave an oxide, another nitride or nothing, it wrongly grew the conductor in 11 (4 with that crowding), and nothing in 14. With O₂ or O₃ as the only co-reactant, all 12 processes of Co, Cu, Ni and W really gave oxides, but it gave the metal in 7. It was off by a mean 122 K (23% of the absolute temperature; +89 K with its sign) in 11 lowest reported temperatures of growth, most of all on the nitrides, against 79 K for guessing their median. In 11 temperatures of decomposition, many only bounds and none on Cu or Ni, it was off by 264 K (51%; +264 K), or 135 K (26%; +84 K) with graphite, against 66 K. Those figures count as 650 °C the 2 that didn't grow below that, and the 7 that didn't decompose (1 with graphite).", "Against the tabulated enthalpies of 26 whole reactions of 12 precursors (halides, carbonyls and RuO₄), for each molecule of precursor, the mean absolute error was 1.57 eV (47% of the mean size) in rev-vdW-DF2, 1.59 (47%) in r²SCAN+rVV10, 1.94 (57%) in optB88-vdW and 1.76 (52%) in RPBE. Every one was too far uphill in every method, so the methods' spread doesn't show this error. VASP repeated three of them in all but RPBE, and was a further 0.05 to 0.36 eV uphill (2% to 13% of the error). In rev-vdW-DF2, 93 differences between them of over 0.3 eV (5.1 on average) were 15% off, and 95% had the right sign. So rev-vdW-DF2 missed our pass mark (0.5 eV and 15%). For 3 that burn two precursors' ligands, the mean absolute error was 5.53 eV (8.9% of the mean size) in rev-vdW-DF2, 4.46 (7.1%) in r²SCAN+rVV10, 5.67 (9.1%) in optB88-vdW and 4.88 (7.8%) in RPBE. So rev-vdW-DF2 missed our pass mark (the same).", "Against 15 barriers of small molecules on Ru, Rh, Ir and NiAl, derived from measurements (three are those of functionals that match molecular beams, one of them RPBE), the mean absolute error was 0.41 eV (46% of the mean size) in rev-vdW-DF2, 0.50 (55%) in r²SCAN+rVV10, 0.35 (39%) in optB88-vdW and 0.16 (18%) in RPBE. On average rev-vdW-DF2 put the 7 from the gas 0.56 eV (77%) too low, the 5 splittings on the surface 0.29 eV (31%) too low and the 3 recombinations 0.28 eV (22%) too high. In rev-vdW-DF2, 29 differences between them of over 0.2 eV (0.87 on average) were 58% off, and 86% had the right sign. So rev-vdW-DF2 missed our pass mark (0.2 eV and 25%, with differences under 50% off and 85% right in sign). RPBE met it. Trends between faces are barely tested. No measured case had a halogen, a precursor or a large ligand, or was on Mo or a silicide.", "Against 9 binding energies of H, O and small molecules on Ru, Rh and Ir, derived from measurements, the mean absolute error was 0.33 eV (29% of the mean size) in rev-vdW-DF2, 0.49 (43%) in r²SCAN+rVV10, 0.33 (29%) in optB88-vdW and 0.29 (25%) in RPBE. In rev-vdW-DF2, all of them were too strong. RPBE's error is mostly that of NH₃ and two alkanes, which it binds too weakly or not at all. In rev-vdW-DF2, 7 differences between them of over 0.2 eV (0.61 on average) were 25% off, and 100% had the right sign. So rev-vdW-DF2 missed our pass mark (0.2 eV and 25%, with differences under 50% off and 85% right in sign). Trends between faces are barely tested. No measured case had a halogen, a precursor or a large ligand, or was on Mo or a compound."], "this_network": {"fragments": 96, "steps": {"with a saddle": 139}, "layers": 17}, "how_steps_are_given": "Each functional's list is the reaction energy and the barrier (electronic, in eV), and log10 of the rate constant per second at 200, 300 and 400 °C. All are for the bare face, and count from reactants that lie apart, so crowding changes them. A rate is the constant times each reactant's coverage, and a landing's is for one site at its dose's pressure. The bonds and the prefactor are rev-vdW-DF2's, and the prefactor goes with the electronic barrier at 300 °C. The lists of fastest steps rank only scissions, chosen transfers and desorption, and not additions or most other reverse steps, which may be faster.", "cycle": {"simulation": "rev-vdW-DF2's at 350 °C", "outcome": "self-limited growth", "its last cycle's balance for each Ni atom, to two figures, without traces but with side reactions, which an endless supply of gas can make huge": "Ni(iPr-dad)2(g) + 20 H2O(g) → Ni(s) + 8.2 CO2(g) + 4 HCN(g) + 3.8 CO(g) + 34 H2(g)", "route": "One closed route along that cycle's net flows, for one unit of Ni. Others run beside it, so its net reaction needn't be the balance.", "net": {"reaction": "Ni(iPr-dad)2(g) + 24 H2O(g) → Ni(s) + 12 CO2(g) + 4 HCN(g) + 38 H2(g)", "electronic energy, and free energy at 200, 300 and 400 °C with each gas at 1 bar, in eV": {"rev-vdW-DF2": [20.89, -2.95, -6.4, -9.94], "r²SCAN+rVV10": [24.36, 0.52, -2.93, -6.48], "optB88-vdW": [19.44, -4.4, -7.84, -11.39], "RPBE": [17.53, -6.31, -9.76, -13.3]}, "agreement": "The functionals agree on the sign at 300 °C, where they differ by up to 6.83 eV, or 101% of its mean size.", "by_other_methods": {"about": "Enthalpy at 298 K, partly from measurement. The gases and the solid's free atoms are in each method, in Gaussians, with rev-vdW-DF2's vibrations. The atoms condense by their elements' measured enthalpies of sublimation (CRC Handbook, 2000), and a compound forms from its elements in rev-vdW-DF2. It has no spin–orbit coupling, whose lowering of a heavy atom would put deposition further downhill. No rate or simulation uses it. Against the tabulated enthalpies of 12 reductions of gaseous halides and oxides by H₂, the mean absolute error was 0.46 eV (20% of the mean size) in ωB97M-V, 0.55 (23%) in ωB97M(2) and 0.35 (15%) in CCSD(T). So ωB97M-V missed our pass mark (0.5 eV and 15%). On the 26 reactions by which the slabs' methods were checked, the mean absolute error was 0.72 eV (21% of the mean size) in ωB97M-V, 0.85 (25%) in ωB97M(2) and 0.32 (9.4%) in CCSD(T). On the 3 that burn ligands, the mean absolute error was 1.68 eV (2.7% of the mean size) in ωB97M-V, 1.68 (2.7%) in ωB97M(2) and 0.32 (2.1%) in CCSD(T) (on the 1 that gave a value). No scored case had Rh or Ir. The double hybrid ωB97M(2) can break down on Ni and Co complexes: it gives 4.0 eV for Ni(CO)4 → Ni + 4 CO, over twice CCSD(T)'s 1.9. No scored case had Co.", "enthalpy_at_25_°C_eV": {"ωB97M-V": 17.59, "ωB97M(2)": 16.82}}}, "doses": [{"dose": "Ni(iPr-dad)2", "sum": "Ni(iPr-dad)2(g) → Ni(s) + 2 CCHNCC* + 2 HCN(g) + 14 H2(g) + 3 C2*", "steps": [{"step": "Ni(iPr-dad)2(g) → Ni(iPr-dad)2*", "rev-vdW-DF2": [-2.99, 0.0, 3.6, 3.6, 3.6], "r²SCAN+rVV10": [-3.67, 0.0, 3.6, 3.6, 3.6], "optB88-vdW": [-3.04, 0.0, 3.6, 3.6, 3.6], "RPBE": [1.14, 1.14, -17.4, -15.3, -13.7]}, {"step": "Ni(iPr-dad)2* → Ni(CH3CH(CH3)NCHCHNC(CH3)CH3)(iPr-dad)* + H*", "rev-vdW-DF2": [-0.85, 0.75, 7.4, 8.5, 9.3], "r²SCAN+rVV10": [-0.99, 0.53, 9.7, 10.5, 11.0], "optB88-vdW": [-0.72, 0.81, 6.8, 8.0, 8.9], "RPBE": [-0.58, 0.92, 5.6, 7.1, 8.1], "bonds_at_the_saddle": "C–H 1.44 Å", "log10_prefactor": 15.1}, {"step": "Ni(CH3CH(CH3)NCHCHNC(CH3)CH3)(iPr-dad)* → Ni(iPr-dad)* + CH3CH(CH3)NCHCHNC(CH3)CH3*", "rev-vdW-DF2": [-0.05, 1.17, 0.6, 2.8, 4.3], "r²SCAN+rVV10": [0.11, 1.28, -0.6, 1.8, 3.5], "optB88-vdW": [-0.07, 1.09, 1.4, 3.4, 4.9], "RPBE": [-0.7, 1.0, 2.4, 4.3, 5.6], "bonds_at_the_saddle": "Ni–N 2.72 Å", "log10_prefactor": 13.0}, {"step": "Ni(iPr-dad)* → Ni(CH3CH(CH3)NCHCHNC(CH3)CH3)* + H*", "rev-vdW-DF2": [-0.03, 0.56, 8.7, 9.5, 10.0], "r²SCAN+rVV10": [-0.18, 0.53, 9.0, 9.7, 10.3], "optB88-vdW": [0.06, 0.64, 7.8, 8.8, 9.4], "RPBE": [0.08, 0.83, 5.9, 7.1, 8.0], "bonds_at_the_saddle": "C–H 1.60 Å", "log10_prefactor": 14.4}, {"step": "Ni(CH3CH(CH3)NCHCHNC(CH3)CH3)* → Ni* + CH3CH(CH3)NCHCHNC(CH3)CH3*", "note": "Its top is the highest of several saddles.", "rev-vdW-DF2": [0.25, 0.75, 3.7, 5.1, 6.0], "r²SCAN+rVV10": [0.34, 0.92, 1.9, 3.6, 4.7], "optB88-vdW": [0.26, 0.77, 3.5, 4.9, 5.8], "RPBE": [0.25, 1.11, -0.1, 1.9, 3.3], "bonds_at_the_saddle": "Ni–N 2.78 Å", "log10_prefactor": 11.6}, {"step": "CH3CH(CH3)NCHCHNC(CH3)CH3* → CH3CH(CH3)NCHCNC(CH3)CH3* + H*", "times": "2", "rev-vdW-DF2": [-0.22, 0.41, 10.3, 10.8, 11.2], "r²SCAN+rVV10": [-0.22, 0.44, 9.9, 10.6, 11.0], "optB88-vdW": [-0.17, 0.49, 9.4, 10.1, 10.6], "RPBE": [-0.21, 0.43, 10.0, 10.6, 11.0], "bonds_at_the_saddle": "C–H 1.64 Å", "log10_prefactor": 14.4}, {"step": "CH3CH(CH3)NCHCNC(CH3)CH3* → CH3CH(CH3)NCHCNC(CH2)CH3* + H*", "times": "2", "rev-vdW-DF2": [0.05, 0.81, 5.0, 6.2, 7.1], "r²SCAN+rVV10": [0.0, 0.81, 5.0, 6.2, 7.0], "optB88-vdW": [0.2, 0.92, 3.8, 5.2, 6.2], "RPBE": [0.59, 1.24, 0.4, 2.4, 3.9], "bonds_at_the_saddle": "C–H 1.42 Å", "log10_prefactor": 13.3}, {"step": "CH3CH(CH3)NCHCNC(CH2)CH3* → CH3CH(CH3)NCHCNC(CH2)CH2* + H*", "times": "2", "rev-vdW-DF2": [-0.13, 0.54, 8.2, 9.0, 9.5], "r²SCAN+rVV10": [-0.1, 0.6, 7.6, 8.5, 9.1], "optB88-vdW": [-0.12, 0.58, 7.8, 8.6, 9.3], "RPBE": [0.02, 0.66, 6.9, 7.9, 8.7], "bonds_at_the_saddle": "C–H 1.44 Å", "log10_prefactor": 13.7}, {"step": "CH3CH(CH3)NCHCNC(CH2)CH2* → CH3CH(CH2)NCHCNC(CH2)CH2* + H*", "times": "2", "rev-vdW-DF2": [0.15, 0.79, 5.8, 6.9, 7.8], "r²SCAN+rVV10": [0.02, 0.78, 5.9, 7.1, 7.9], "optB88-vdW": [0.26, 0.89, 4.7, 6.1, 7.1], "RPBE": [0.53, 1.08, 2.7, 4.4, 5.6], "bonds_at_the_saddle": "C–H 1.59 Å", "log10_prefactor": 13.9}, {"step": "CH3CH(CH2)NCHCNC(CH2)CH2* → CH3CH(CH)NCHCNC(CH2)CH2* + H*", "times": "2", "rev-vdW-DF2": [-0.18, 0.42, 9.9, 10.5, 11.0], "r²SCAN+rVV10": [-0.12, 0.44, 9.8, 10.4, 10.9], "optB88-vdW": [-0.11, 0.5, 9.1, 9.8, 10.4], "RPBE": [-0.08, 0.5, 9.1, 9.8, 10.4], "bonds_at_the_saddle": "C–H 1.68 Å", "log10_prefactor": 14.3}, {"step": "CH3CH(CH)NCHCNC(CH2)CH2* → CH3CH(C)NCHCNC(CH2)CH2* + H*", "times": "2", "rev-vdW-DF2": [-0.14, 0.58, 8.1, 9.0, 9.6], "r²SCAN+rVV10": [0.04, 0.78, 6.0, 7.2, 8.1], "optB88-vdW": [-0.13, 0.63, 7.6, 8.6, 9.2], "RPBE": [-0.16, 0.59, 8.1, 9.0, 9.6], "bonds_at_the_saddle": "C–H 1.49 Å", "log10_prefactor": 14.1}, {"step": "CH3CH(C)NCHCNC(CH2)CH2* → CH3CH(C)NCHCNC(CH)CH2* + H*", "times": "2", "rev-vdW-DF2": [0.43, 1.08, 3.6, 5.4, 6.6], "r²SCAN+rVV10": [0.51, 1.2, 2.4, 4.3, 5.7], "optB88-vdW": [0.57, 1.23, 2.0, 4.0, 5.5], "RPBE": [0.61, 1.3, 1.3, 3.5, 5.0], "bonds_at_the_saddle": "C–H 1.83 Å", "log10_prefactor": 14.9}, {"step": "CH3CH(C)NCHCNC(CH)CH2* → CH3CH(C)NCHCNCCH2* + CH*", "times": "2", "rev-vdW-DF2": [0.21, 0.43, 8.5, 9.3, 9.8], "r²SCAN+rVV10": [0.34, 0.48, 8.0, 8.9, 9.5], "optB88-vdW": [0.14, 0.44, 8.4, 9.2, 9.8], "RPBE": [0.12, 0.43, 8.5, 9.3, 9.8], "bonds_at_the_saddle": "C–C 1.93 Å", "log10_prefactor": 13.1}, {"step": "CH3CH(C)NCHCNCCH2* → CH3CH(C)NCHCNCCH* + H*", "times": "2", "rev-vdW-DF2": [-0.12, 0.64, 7.6, 8.6, 9.3], "r²SCAN+rVV10": [-0.1, 0.65, 7.5, 8.6, 9.3], "optB88-vdW": [-0.12, 0.66, 7.3, 8.4, 9.2], "RPBE": [-0.18, 0.57, 8.3, 9.2, 9.9], "bonds_at_the_saddle": "C–H 1.65 Å", "log10_prefactor": 14.3}, {"step": "CH3CH(C)NCHCNCCH* → CH3CH(C)NCHCNC* + CH*", "times": "2", "rev-vdW-DF2": [-0.23, 0.86, 3.8, 5.3, 6.4], "r²SCAN+rVV10": [-0.18, 0.9, 3.4, 5.0, 6.1], "optB88-vdW": [-0.17, 0.87, 3.7, 5.2, 6.3], "RPBE": [-0.11, 0.86, 3.8, 5.3, 6.4], "bonds_at_the_saddle": "C–C 2.08 Å", "log10_prefactor": 12.9}, {"step": "CH3CH(C)NCHCNC* → CH3CH(C)NCHC* + CN*", "times": "2", "rev-vdW-DF2": [-0.28, 0.64, 6.8, 8.0, 8.8], "r²SCAN+rVV10": [-0.4, 0.6, 7.3, 8.4, 9.1], "optB88-vdW": [-0.3, 0.61, 7.1, 8.2, 9.0], "RPBE": [-0.54, 0.57, 7.6, 8.6, 9.3], "bonds_at_the_saddle": "N–C 1.89 Å", "log10_prefactor": 13.6}, {"step": "CH3CH(C)NCHC* → CH3C(C)NCHC* + H*", "times": "2", "rev-vdW-DF2": [-0.48, 0.55, 8.9, 9.7, 10.3], "r²SCAN+rVV10": [-0.54, 0.48, 9.6, 10.2, 10.7], "optB88-vdW": [-0.44, 0.62, 8.2, 9.1, 9.7], "RPBE": [-0.44, 0.72, 7.1, 8.2, 8.9], "bonds_at_the_saddle": "C–H 1.52 Å", "log10_prefactor": 14.5}, {"step": "CH3C(C)NCHC* → CH2C(C)NCHC* + H*", "times": "2", "rev-vdW-DF2": [0.56, 1.25, 0.3, 2.3, 3.8], "r²SCAN+rVV10": [0.56, 1.39, -1.2, 1.1, 2.7], "optB88-vdW": [0.71, 1.37, -1.0, 1.3, 2.9], "RPBE": [1.1, 1.68, -4.4, -1.5, 0.5], "bonds_at_the_saddle": "C–H 1.56 Å", "log10_prefactor": 13.3}, {"step": "CH2C(C)NCHC* → CHC(C)NCHC* + H*", "times": "2", "rev-vdW-DF2": [0.08, 0.65, 7.5, 8.5, 9.3], "r²SCAN+rVV10": [0.18, 0.73, 6.7, 7.9, 8.7], "optB88-vdW": [0.12, 0.7, 7.0, 8.1, 8.9], "RPBE": [0.17, 0.75, 6.5, 7.7, 8.6], "bonds_at_the_saddle": "C–H 1.78 Å", "log10_prefactor": 14.3}, {"step": "CHC(C)NCHC* → CCHNCC* + CH*", "times": "2", "rev-vdW-DF2": [-0.17, 0.68, 6.4, 7.6, 8.5], "r²SCAN+rVV10": [-0.18, 0.71, 6.0, 7.3, 8.2], "optB88-vdW": [-0.21, 0.69, 6.3, 7.5, 8.4], "RPBE": [-0.27, 0.69, 6.3, 7.5, 8.4], "bonds_at_the_saddle": "C–C 1.94 Å", "log10_prefactor": 13.6}, {"step": "2 CH* → C2H2*", "times": "3", "rev-vdW-DF2": [-0.32, 0.75, 5.0, 6.5, 7.4], "r²SCAN+rVV10": [-0.52, 0.66, 6.0, 7.3, 8.1], "optB88-vdW": [-0.28, 0.78, 4.6, 6.1, 7.2], "RPBE": [-0.31, 0.78, 4.7, 6.2, 7.2], "bonds_at_the_saddle": "C–C 1.90 Å", "log10_prefactor": 13.0}, {"step": "C2H2* → CHC* + H*", "times": "3", "rev-vdW-DF2": [0.31, 1.13, 2.9, 4.8, 6.1], "r²SCAN+rVV10": [0.29, 1.13, 2.9, 4.8, 6.2], "optB88-vdW": [0.34, 1.17, 2.4, 4.4, 5.8], "RPBE": [0.39, 1.24, 1.7, 3.9, 5.3], "bonds_at_the_saddle": "C–H 1.77 Å", "log10_prefactor": 14.7}, {"step": "CHC* → C2* + H*", "times": "3", "rev-vdW-DF2": [0.51, 1.3, 1.0, 3.1, 4.7], "r²SCAN+rVV10": [0.42, 1.28, 1.2, 3.3, 4.8], "optB88-vdW": [0.53, 1.35, 0.4, 2.6, 4.2], "RPBE": [0.57, 1.35, 0.4, 2.7, 4.3], "bonds_at_the_saddle": "C–H 1.46 Å", "log10_prefactor": 14.5}, {"step": "CN* + H* → HCN*", "times": "2", "rev-vdW-DF2": [-0.07, 1.0, 3.3, 5.2, 6.5], "r²SCAN+rVV10": [0.06, 1.1, 2.3, 4.3, 5.7], "optB88-vdW": [-0.07, 1.02, 3.1, 5.0, 6.3], "RPBE": [-0.09, 1.0, 3.3, 5.2, 6.5], "bonds_at_the_saddle": "C–H 1.66 Å", "log10_prefactor": 13.9}, {"step": "HCN* → HCN(g)", "times": "2", "rev-vdW-DF2": [1.7, 1.7, -0.9, 2.2, 4.3], "r²SCAN+rVV10": [1.92, 1.92, -3.2, 0.3, 2.7], "optB88-vdW": [1.55, 1.55, 0.7, 3.5, 5.4], "RPBE": [0.83, 0.83, 8.3, 9.8, 10.8], "log10_prefactor": 17.1}, {"step": "2 H* → H2*, with no saddle by assumption", "times": "14", "note": "Many starts of H2* fell apart as they relaxed on the learned potential PET-MAD, so the simulation lets it split and rejoin with no saddle, beside any path that has one. DFT didn't test that.", "reaction_energy_eV": {"rev-vdW-DF2": 0.82, "r²SCAN+rVV10": 0.85, "optB88-vdW": 0.79, "RPBE": 0.76}}, {"step": "H2* → H2(g)", "times": "14", "rev-vdW-DF2": [0.26, 0.26, 11.8, 12.2, 12.4], "r²SCAN+rVV10": [0.35, 0.35, 10.9, 11.4, 11.7], "optB88-vdW": [0.2, 0.2, 12.5, 12.7, 12.9], "RPBE": [0.0, 0.0, 13.0, 13.1, 13.1], "log10_prefactor": 14.4}, {"step": "Ni* → Ni(s)", "reaction_energy_eV": {"rev-vdW-DF2": -1.17, "r²SCAN+rVV10": -1.26, "optB88-vdW": -1.11, "RPBE": -1.05}}]}, {"dose": "H2O", "sum": "2 CCHNCC* + 24 H2O(g) + 3 C2* → 12 CO2(g) + 2 HCN(g) + 24 H2(g)", "steps": [{"step": "CCHNCC* → CCHNC* + C*", "times": "2", "rev-vdW-DF2": [0.31, 1.31, -0.9, 1.5, 3.2], "r²SCAN+rVV10": [0.44, 1.37, -1.5, 1.0, 2.7], "optB88-vdW": [0.34, 1.37, -1.6, 0.9, 2.7], "RPBE": [0.43, 1.43, -2.2, 0.4, 2.3], "bonds_at_the_saddle": "C–C 1.98 Å", "log10_prefactor": 13.0}, {"step": "CCHNC* → CHC* + CN*", "times": "2", "rev-vdW-DF2": [-0.03, 1.13, 2.2, 4.2, 5.7], "r²SCAN+rVV10": [-0.44, 0.94, 4.2, 5.9, 7.1], "optB88-vdW": [0.02, 1.1, 2.6, 4.5, 5.9], "RPBE": [0.2, 1.25, 0.9, 3.2, 4.8], "bonds_at_the_saddle": "C–N 2.03 Å", "log10_prefactor": 14.2}, {"step": "H2O(g) → H2O*", "times": "24", "rev-vdW-DF2": [-0.44, 0.0, 5.3, 5.2, 5.2], "r²SCAN+rVV10": [-0.59, 0.0, 5.3, 5.2, 5.2], "optB88-vdW": [-0.46, 0.0, 5.3, 5.2, 5.2], "RPBE": [-0.05, 0.0, 3.5, 3.6, 3.8]}, {"step": "CCO* → CO* + C*", "times": "3", "rev-vdW-DF2": [-0.28, 0.92, 3.3, 4.9, 6.0], "r²SCAN+rVV10": [-0.11, 1.04, 2.0, 3.9, 5.1], "optB88-vdW": [-0.22, 0.98, 2.6, 4.3, 5.5], "RPBE": [0.0, 1.12, 1.1, 3.1, 4.5], "bonds_at_the_saddle": "C–C 1.82 Å", "log10_prefactor": 13.0}, {"step": "CO2* → CO2(g)", "times": "12", "rev-vdW-DF2": [0.15, 0.15, 12.5, 12.6, 12.7], "r²SCAN+rVV10": [0.22, 0.22, 11.8, 12.0, 12.2], "optB88-vdW": [0.21, 0.21, 11.9, 12.1, 12.3], "RPBE": [-0.08, 0.0, 13.0, 13.1, 13.1], "log10_prefactor": 14.0}, {"step": "C2H2* → 2 CH*", "times": "2", "rev-vdW-DF2": [0.32, 1.07, 2.0, 4.0, 5.3], "r²SCAN+rVV10": [0.52, 1.18, 0.8, 2.9, 4.4], "optB88-vdW": [0.28, 1.07, 2.0, 4.0, 5.3], "RPBE": [0.31, 1.09, 1.8, 3.8, 5.2], "bonds_at_the_saddle": "C–C 1.90 Å", "log10_prefactor": 13.3}, {"step": "HCO* → CO* + H*", "times": "4", "rev-vdW-DF2": [-1.26, 0.21, 11.3, 11.7, 11.9], "r²SCAN+rVV10": [-1.22, 0.16, 11.8, 12.1, 12.2], "optB88-vdW": [-1.21, 0.25, 10.9, 11.3, 11.6], "RPBE": [-1.31, 0.22, 11.2, 11.6, 11.8], "bonds_at_the_saddle": "C–H 1.17 Å", "log10_prefactor": 13.5}, {"step": "CHC* + H* → C2H2*", "times": "2", "rev-vdW-DF2": [-0.31, 0.82, 5.1, 6.6, 7.7], "r²SCAN+rVV10": [-0.29, 0.84, 4.9, 6.5, 7.6], "optB88-vdW": [-0.34, 0.83, 4.9, 6.5, 7.6], "RPBE": [-0.39, 0.85, 4.8, 6.3, 7.5], "bonds_at_the_saddle": "C–H 1.77 Å", "log10_prefactor": 13.8}, {"step": "CN* + H* → HCN*", "times": "2", "values": "as above"}, {"step": "HCN* → HCN(g)", "times": "2", "values": "as above"}, {"step": "2 H* → H2*, with no saddle by assumption", "times": "24", "values": "as above"}, {"step": "H2* → H2(g)", "times": "24", "values": "as above"}, {"step": "C2* + O* → CCO*", "times": "3", "rev-vdW-DF2": [-0.54, 1.76, -5.3, -2.1, 0.2], "r²SCAN+rVV10": [-0.28, 1.91, -7.0, -3.5, -1.0], "optB88-vdW": [-0.6, 1.76, -5.4, -2.1, 0.2], "RPBE": [-1.0, 1.76, -5.4, -2.1, 0.2], "bonds_at_the_saddle": "C–O 1.77 Å", "log10_prefactor": 13.4}, {"step": "H2O* + O* → 2 OH*", "times": "24", "rev-vdW-DF2": [-0.25, 0.35, 8.7, 9.2, 9.6], "r²SCAN+rVV10": [-0.7, 0.13, 11.0, 11.1, 11.2], "optB88-vdW": [-0.26, 0.33, 8.9, 9.4, 9.8], "RPBE": [0.01, 0.45, 7.6, 8.3, 8.8], "bonds_at_the_saddle": "O–H 1.65 Å, H–O 1.02 Å", "log10_prefactor": 12.3}, {"step": "OH* → H* + O*", "times": "48", "rev-vdW-DF2": [-0.22, 1.03, 4.0, 5.6, 6.8], "r²SCAN+rVV10": [-0.03, 1.27, 1.5, 3.6, 5.0], "optB88-vdW": [-0.19, 1.09, 3.4, 5.1, 6.3], "RPBE": [-0.18, 1.05, 3.9, 5.5, 6.7], "bonds_at_the_saddle": "O–H 1.32 Å", "log10_prefactor": 14.7}, {"step": "CH* + O* → HCO*", "times": "4", "rev-vdW-DF2": [0.52, 1.46, -2.2, 0.5, 2.4], "r²SCAN+rVV10": [0.6, 1.5, -2.7, 0.2, 2.1], "optB88-vdW": [0.49, 1.47, -2.3, 0.4, 2.4], "RPBE": [0.38, 1.47, -2.3, 0.5, 2.4], "bonds_at_the_saddle": "C–O 1.78 Å", "log10_prefactor": 13.4}, {"step": "C* + O* → CO*", "times": "5", "rev-vdW-DF2": [-1.17, 1.65, -4.0, -1.0, 1.2], "r²SCAN+rVV10": [-1.05, 1.74, -5.0, -1.8, 0.5], "optB88-vdW": [-1.19, 1.65, -4.0, -1.0, 1.2], "RPBE": [-1.51, 1.6, -3.4, -0.5, 1.6], "bonds_at_the_saddle": "C–O 1.83 Å", "log10_prefactor": 13.6}, {"step": "CO* + O* → CO2*", "times": "12", "rev-vdW-DF2": [1.13, 1.62, -3.8, -0.8, 1.4], "r²SCAN+rVV10": [1.22, 1.52, -2.7, 0.1, 2.1], "optB88-vdW": [1.07, 1.62, -3.7, -0.7, 1.4], "RPBE": [0.49, 1.59, -3.4, -0.5, 1.6], "bonds_at_the_saddle": "O–C 1.59 Å", "log10_prefactor": 13.5}]}]}, "competing_reactions": {"fastest_steps_of_each_reactant_and_ligand": {"Ni(iPr-dad)2*": [{"step": "Ni(iPr-dad)2* → Ni(CH3CH(CH3)NCHCHNC(CH3)CH3)(iPr-dad)* + H*", "values": "as above"}, {"step": "Ni(iPr-dad)2* → Ni(iPr-dad)* + iPr-dad*", "note": "Its top is the highest of several saddles.", "rev-vdW-DF2": [-0.73, 1.77, -3.8, -0.5, 1.8], "r²SCAN+rVV10": [-0.8, 1.74, -3.4, -0.2, 2.0], "optB88-vdW": [-0.66, 1.66, -2.6, 0.4, 2.6], "RPBE": [-1.09, 1.22, 2.1, 4.3, 5.9], "bonds_at_the_saddle": "Ni–N 2.81 Å", "log10_prefactor": 15.1}, {"step": "Ni(iPr-dad)2* → Ni(iPr-dad)2(g)", "rev-vdW-DF2": [2.99, 2.99, -9.9, -4.3, -0.5], "r²SCAN+rVV10": [3.67, 3.67, -17.2, -10.4, -5.6], "optB88-vdW": [3.04, 3.04, -10.5, -4.8, -0.8], "RPBE": [-1.14, 0.0, 13.0, 13.1, 13.1], "log10_prefactor": 21.9}], "H2O*": [{"step": "H2O* → H2O(g)", "rev-vdW-DF2": [0.44, 0.44, 10.6, 11.2, 11.6], "r²SCAN+rVV10": [0.59, 0.59, 9.0, 9.9, 10.5], "optB88-vdW": [0.46, 0.46, 10.4, 11.0, 11.5], "RPBE": [0.05, 0.05, 13.0, 13.1, 13.1], "log10_prefactor": 15.1}, {"step": "H2O* + O* → 2 OH*", "values": "as above"}, {"step": "H2O* → OH* + H*", "rev-vdW-DF2": [-0.47, 0.92, 4.2, 5.6, 6.5], "r²SCAN+rVV10": [-0.73, 1.0, 3.4, 4.9, 6.0], "optB88-vdW": [-0.45, 0.95, 4.0, 5.4, 6.4], "RPBE": [-0.17, 1.01, 3.3, 4.8, 5.9], "bonds_at_the_saddle": "O–H 1.53 Å", "log10_prefactor": 13.7}], "iPr-dad*": [{"step": "iPr-dad* → 2 CH3CH(CH3)NCH*", "rev-vdW-DF2": [-0.11, 0.45, 8.7, 9.5, 10.1], "r²SCAN+rVV10": [0.08, 0.59, 7.3, 8.3, 9.1], "optB88-vdW": [-0.09, 0.51, 8.2, 9.1, 9.7], "RPBE": [-0.33, 0.44, 8.9, 9.6, 10.2], "bonds_at_the_saddle": "C–C 1.88 Å", "log10_prefactor": 13.5}, {"step": "iPr-dad* → CH3CH(CH3)NCHCHNC(CH3)CH3* + H*", "rev-vdW-DF2": [-0.17, 0.73, 6.7, 7.8, 8.5], "r²SCAN+rVV10": [-0.09, 0.8, 5.9, 7.2, 8.0], "optB88-vdW": [-0.14, 0.82, 5.7, 7.0, 7.8], "RPBE": [-0.19, 0.98, 4.0, 5.6, 6.7], "bonds_at_the_saddle": "C–H 1.54 Å", "log10_prefactor": 14.2}, {"step": "iPr-dad* → iPr-dad(g)", "rev-vdW-DF2": [2.66, 2.66, -8.1, -3.2, 0.2], "r²SCAN+rVV10": [3.2, 3.2, -13.8, -8.0, -3.9], "optB88-vdW": [2.65, 2.65, -7.9, -3.1, 0.3], "RPBE": [0.09, 0.09, 13.0, 13.1, 13.1], "log10_prefactor": 20.2}]}, "the_precursor_alone": {"about": "One dose and purge of the precursor on the clean face at 400 °C, in rev-vdW-DF2's simulation.", "gases_given_off_less_taken_up_per_nm2": {"H2(g)": 15, "HCN(g)": 1.8, "Ni(iPr-dad)2(g)": -1.1}, "left_on_each_nm2": {"CCHNCC*": 2.8, "CHCC*": 1.6, "C2*": 0.31}, "one_of_its_routes": "Ni(iPr-dad)2(g) → Ni(s) + 2 CCHNCC* + 2 HCN(g) + 2 CHCC* + 13 H2(g)", "steps": [{"step": "Ni(iPr-dad)2(g) → Ni(iPr-dad)2*", "values": "as above"}, {"step": "Ni(iPr-dad)2* → Ni(CH3CH(CH3)NCHCHNC(CH3)CH3)(iPr-dad)* + H*", "values": "as above"}, {"step": "Ni(CH3CH(CH3)NCHCHNC(CH3)CH3)(iPr-dad)* → Ni(iPr-dad)* + CH3CH(CH3)NCHCHNC(CH3)CH3*", "values": "as above"}, {"step": "Ni(iPr-dad)* → Ni(CH3CH(CH3)NCHCHNC(CH3)CH3)* + H*", "values": "as above"}, {"step": "Ni(CH3CH(CH3)NCHCHNC(CH3)CH3)* → Ni* + CH3CH(CH3)NCHCHNC(CH3)CH3*", "values": "as above"}, {"step": "CH3CH(CH3)NCHCHNC(CH3)CH3* → CH3CH(CH3)NCHCNC(CH3)CH3* + H*", "times": "2", "values": "as above"}, {"step": "CH3CH(CH3)NCHCNC(CH3)CH3* → CH3CH(CH3)NCHCNC(CH2)CH3* + H*", "times": "2", "values": "as above"}, {"step": "CH3CH(CH3)NCHCNC(CH2)CH3* → CH3CH(CH3)NCHCNC(CH2)CH2* + H*", "times": "2", "values": "as above"}, {"step": "CH3CH(CH3)NCHCNC(CH2)CH2* → CH3CH(CH2)NCHCNC(CH2)CH2* + H*", "times": "2", "values": "as above"}, {"step": "CH3CH(CH2)NCHCNC(CH2)CH2* → CH3CH(CH)NCHCNC(CH2)CH2* + H*", "times": "2", "values": "as above"}, {"step": "CH3CH(CH)NCHCNC(CH2)CH2* → CH3CH(C)NCHCNC(CH2)CH2* + H*", "times": "2", "values": "as above"}, {"step": "CH3CH(C)NCHCNC(CH2)CH2* → CH3CH(C)NCHCNC(CH)CH2* + H*", "times": "2", "values": "as above"}, {"step": "CH3CH(C)NCHCNC(CH)CH2* → CH3CH(C)NCHCNCCH2* + CH*", "times": "2", "values": "as above"}, {"step": "CH3CH(C)NCHCNCCH2* → CH3CH(C)NCHCNCCH* + H*", "times": "2", "values": "as above"}, {"step": "CH3CH(C)NCHCNCCH* → CH3CH(C)NCHCNC* + CH*", "times": "2", "values": "as above"}, {"step": "CH3CH(C)NCHCNC* → CH3CH(C)NCHC* + CN*", "times": "2", "values": "as above"}, {"step": "CH3CH(C)NCHC* → CH3C(C)NCHC* + H*", "times": "2", "values": "as above"}, {"step": "CH3C(C)NCHC* → CH2C(C)NCHC* + H*", "times": "2", "values": "as above"}, {"step": "CH2C(C)NCHC* → CHC(C)NCHC* + H*", "times": "2", "values": "as above"}, {"step": "CHC(C)NCHC* → CCHNCC* + CH*", "times": "2", "values": "as above"}, {"step": "2 CH* → C2H2*", "times": "2", "values": "as above"}, {"step": "C2H2* → CHC* + H*", "times": "2", "values": "as above"}, {"step": "CHC* → C2* + H*", "times": "2", "values": "as above"}, {"step": "CN* + H* → HCN*", "times": "2", "values": "as above"}, {"step": "HCN* → HCN(g)", "times": "2", "values": "as above"}, {"step": "C2* + CH* → CHCC*", "times": "2", "rev-vdW-DF2": [-0.22, 0.92, 3.3, 5.0, 6.2], "r²SCAN+rVV10": [-0.19, 1.01, 2.4, 4.3, 5.6], "optB88-vdW": [-0.23, 0.95, 3.0, 4.8, 6.0], "RPBE": [-0.25, 0.96, 2.9, 4.7, 5.9], "bonds_at_the_saddle": "C–C 1.94 Å", "log10_prefactor": 13.1}, {"step": "2 H* → H2*, with no saddle by assumption", "times": "13", "values": "as above"}, {"step": "H2* → H2(g)", "times": "13", "values": "as above"}, {"step": "Ni* → Ni(s)", "values": "as above"}]}, "by_thermodynamics": {"about": "Each reactant's most favourable overall reaction by itself or with the film, whatever its rate, among the calculated solids and this network's gases, by rev-vdW-DF2's free energy at 300 °C.", "Ni(iPr-dad)2": {"reaction": "Ni(iPr-dad)2(g) → Ni(s) + 8 C(s) + 2 N2(g) + 8 CH4(g)", "electronic energy, and free energy at 200, 300 and 400 °C with each gas at 1 bar, in eV": {"rev-vdW-DF2": [-4.5, -11.27, -12.51, -13.73], "r²SCAN+rVV10": [-4.63, -11.39, -12.64, -13.86], "optB88-vdW": [-4.61, -11.37, -12.62, -13.84], "RPBE": [-6.03, -12.8, -14.04, -15.27]}, "agreement": "The functionals agree on the sign at 300 °C, where they differ by up to 1.53 eV, or 12% of its mean size."}, "H2O": "none"}, "decomposition_in_the_gas": {"method": "Single points in Gaussian bases in our DFT code, on PBE0-D3(BJ) structures, for the single steps that a search with the learned potential OrbMol-v2 found likeliest. Saddles have transition-state theory's rates, and bonds that break without one a ceiling, from rejoining at every collision. The rates are for 10 Pa of the vapour in 100 Pa of N2, and are forward ones alone, so less is lost where the products rejoin. Surfaces, chains and routes of several steps aren't counted, and can be far faster. Against 5 measured rates of silanes' and aluminium alkyls' eliminations at high pressure, the rates were off by a mean factor of 18.1 in ωB97M-V, 19.8 in PBE0-D3(BJ) and 86.0 in r²SCAN-D4. As free-energy barriers, in ωB97M-V, 8 differences between them of over 0.2 eV (0.68 on average) were 29% off, and 100% had the right sign. So ωB97M-V missed our pass mark (tenfold, with differences under 50% off and 85% right in sign). No transition metal's rate was checked, nor the slowing at low pressure. These rates aren't in the simulation.", "Ni(iPr-dad)2": {"fastest_at_400_°C": "Ni(iPr-dad)2 → Ni(iPr-dad) + iPr-dad", "doubts": ["Some of these results are doubtful; see the notes after them."], "log10 of a ceiling on the calculated channels' forward rate per second at 200, 300 and 400 °C": {"ωB97M-V": [-4.8, -0.2, 3.0], "PBE0-D3(BJ)": [-4.6, -0.4, 2.6], "r²SCAN-D4": [-3.1, 0.8, 3.5], "ωB97M(2)": [-3.0, 1.3, 4.3]}, "notes_on_the_results": {"doubts": ["The fastest channel, Ni(iPr-dad)2 → Ni(iPr-dad) + iPr-dad, needs a change of spin, so its real rate may be lower by many powers of ten."]}}, "H2O": {"fastest_at_400_°C": "H2O → OH + H", "log10 of a ceiling on the calculated channels' forward rate per second at 200, 300 and 400 °C": {"ωB97M-V": [-45.4, -36.0, -29.4], "PBE0-D3(BJ)": [-44.1, -35.0, -28.5], "r²SCAN-D4": [-44.1, -34.9, -28.5], "ωB97M(2)": [-45.7, -36.3, -29.6], "CCSD(T)": [-45.7, -36.3, -29.6]}}}}, "simulated_growth": {"about": "Simulated every 25 °C. Growth is the metal's atoms a nm² in the last cycle, and counts from 0.15. It's unlimited, as in chemical vapour deposition, if it's over 30 or if a dose of the precursor by itself still deposits over a quarter as much after 200 to 1,900 s of it, on the shared steps, which lack any traps or routes that this cycle's add. That deposit may then still be changing, by tenfold or more. What one reactant deposits otherwise is named at about that share, and etching is a net loss of the metal. Such rates assume an endless supply of gas. Self-limited growth needn't be saturated, since the cycle may clear the residues that stop a reactant by itself. A window is where growth is self-limited, the metal's share of the deposit is within 9 at.% of the film's, the precursor doesn't go on depositing with its residues, and no foreign solid is named. One is named only if it's favoured at the end of every dose (in unlimited growth, of the precursor's), among the elements and the incomplete set of compounds, nearly all binary, that were calculated. The face also has to hold over one atom a nm² of each of its foreign elements, even if only in whole ligands, so a solid may be favoured within a window too. Of several, the one that gains most for each of its atoms is named, though another may be more stable. Where the cycles swing, and no solid passes that test in all of them, one that passes it in over half of them is named. All four functionals put every checked deposition from a halide, a carbonyl or RuO4 too far uphill, by about half of its enthalpy's mean size, so a lack of growth, or etching, may be false even where they agree.", "doubt": "With no Hubbard U, rev-vdW-DF2 forms NiO from its elements with a static energy of -1.50 eV, 40% less in size than r²SCAN+rVV10's -2.51, so it may miss an oxide. The precursor's carbon has no sink in the model's main runs, so any that stays shuts the face, and limits the growth by assumption. A lack of deposition by the precursor alone, or a window's upper end, is therefore no sign that it's stable. In the other limit, if its carbon can also become graphite with no barrier, which may be too easy, the precursor alone first goes on depositing at 200 °C in rev-vdW-DF2. Only bare C atoms and chains become graphite, so any other fragments can jam the face, and delay that by over 100 K. At 225 °C in rev-vdW-DF2; 250 to 275 °C in optB88-vdW the cycles don't settle, but swing, and their mean is given. Such swings need the model's uniform layer, and may not be real. Whether rev-vdW-DF2 has a window rests on which adsorbates are assumed to crowd each other.", "rev-vdW-DF2": {"outcomes": {"50 to 225 °C": "no growth of Ni, with solid C favoured", "250 to 275 °C": "self-limited growth, with solid C favoured", "300 to 650 °C": "self-limited growth"}, "°C": [100, 150, 200, 250, 300, 350, 400], "Ni in a cycle": [0, 0, 0.011, 0.71, 1.2, 1.3, 1.6], "Ni from the precursor alone, with no sink for its carbon": [0.0089, 0, 0, 0, 0, 0, 0], "Ni from the precursor alone, if its residues can form solids, and its carbon graphite, with no barrier": [0.0089, 0, 0.21, 1.9, 13, 130, 950], "where_the_layer_swings_from_cycle_to_cycle_so_that_the_last_ones'_mean_is_given": "200 to 225 °C", "C left in broken ligands by its first dose": [8.4, 13, 18, 17, 17, 17, 16], "at_225_°C_where_the_cycles_give_no_growth": {"left_on_each_nm2": {"O*": 7.2, "CCHNCC*": 3.2, "CCHNC*": 0.69, "CHCC*": 0.36}}}, "r²SCAN+rVV10": {"outcomes": {"50 to 225 °C": "no growth of Ni, with solid C favoured", "250 to 275 °C": "self-limited growth, with solid C favoured", "300 to 650 °C": "self-limited growth"}, "°C": [100, 150, 200, 250, 300, 350, 400], "Ni in a cycle": [0, 0, 0.018, 0.3, 1.3, 1.3, 1.4], "Ni from the precursor alone, with no sink for its carbon": [0, 0.013, 0, 0, 0, 0, 0], "Ni from the precursor alone, if its residues can form solids, and its carbon graphite, with no barrier": [0, 0.02, 0.08, 1.8, 4.5, 33, 230], "C left in broken ligands by its first dose": [8.3, 8.6, 14, 18, 18, 17, 16], "at_225_°C_where_the_cycles_give_no_growth": {"left_on_each_nm2": {"O*": 6.3, "CHCC*": 2.0, "CCHNCC*": 1.7, "C2*": 0.49}, "most_limiting_step": "CH* + O* → HCO*, in the dose and purge of H2O. Its barrier on the bare face is 1.50 eV. Made ten times faster both ways, it raises the growth a few cycles later from 0.08 to 0.64, the most of 34 tried that pile up no residue. Over the last 20 of 200 more cycles the mean growth is 0.64 with that haste, and 0.08 without."}}, "optB88-vdW": {"outcomes": {"50 to 225 °C": "no growth of Ni, with solid C favoured", "250 °C": "self-limited growth, with solid C favoured", "275 to 650 °C": "self-limited growth"}, "°C": [100, 150, 200, 250, 300, 350, 400], "Ni in a cycle": [0, 0, 0.02, 0.35, 1.2, 1.3, 1.6], "Ni from the precursor alone, with no sink for its carbon": [0, 0, 0, 0, 0, 0, 0], "Ni from the precursor alone, if its residues can form solids, and its carbon graphite, with no barrier": [0, 0, 0.044, 1.1, 4.4, 41, 320], "where_the_layer_swings_from_cycle_to_cycle_so_that_the_last_ones'_mean_is_given": "250 to 275 °C", "C left in broken ligands by its first dose": [9.2, 18, 18, 18, 18, 17, 17], "at_225_°C_where_the_cycles_give_no_growth": {"left_on_each_nm2": {"O*": 5.6, "CCHNCC*": 3.4, "CN*": 0.29, "CHCC*": 0.27}, "most_limiting_step": "CH* + O* → HCO*, in the dose and purge of H2O. Its barrier on the bare face is 1.47 eV. Made ten times faster both ways, it raises the growth a few cycles later from 0.11 to 0.44, the most of 38 tried that pile up no residue. Over the last 20 of 200 more cycles the mean growth is 0.44 with that haste, and 0.11 without."}}, "RPBE": {"outcomes": {"50 to 650 °C": "no growth of Ni"}, "°C": [100, 150, 200, 250, 300, 350, 400], "Ni in a cycle": [0, 0, 0, 0, 0, 0, 0], "Ni from the precursor alone, with no sink for its carbon": [0, 0, 0, 0, 0, 0, 0], "Ni from the precursor alone, if its residues can form solids, and its carbon graphite, with no barrier": [0, 0, 0, 0, 0, 0, 0], "C left in broken ligands by its first dose": [0, 0, 0, 0, 0, 0, 0], "at_400_°C_where_the_cycles_give_no_growth": {"left_on_each_nm2": {"O*": 4.8}}}, "rev-vdW-DF2, if every adsorbate crowds every other": {"50 to 275 °C": "no growth of Ni, with solid C favoured", "300 °C": "no growth of Ni", "325 °C": "no growth of Ni, with solid NiO favoured", "350 to 475 °C": "no growth of Ni, with solid C favoured", "500 to 650 °C": "no growth of Ni"}}, "one_simulated_cycle": {"about": "Cycle 4 of rev-vdW-DF2's simulation at 350 °C, on each nm². Only the largest amounts are given.", "doses": [{"dose": "Ni(iPr-dad)2", "gases_given_off_less_taken_up": {"H2(g)": 15, "HCN(g)": 3.5, "H2O(g)": 2.4, "CO(g)": 2.4, "Ni(iPr-dad)2(g)": -1.3, "CO2(g)": 0.93}, "left_after_its_purge": {"O*": 2.6, "C2*": 2.0, "CCHNCC*": 1.5, "CHCC*": 1.1, "CHC*": 0.085, "CN*": 0.083}}, {"dose": "H2O", "gases_given_off_less_taken_up": {"H2(g)": 28, "H2O(g)": -28, "CO2(g)": 9.4, "CO(g)": 2.4, "HCN(g)": 1.5}, "left_after_its_purge": {"O*": 9.2}}]}, "simulated_window_up_to_400_°C": {"rev-vdW-DF2": "300 to 400 °C", "r²SCAN+rVV10": "300 to 400 °C", "optB88-vdW": "275 to 400 °C", "RPBE": "none", "agreement": "The functionals disagree on whether there is one.", "rev-vdW-DF2, if every adsorbate crowds every other": "none", "what the precursor's own deposition leaves of each window if its carbon can also become graphite with no barrier": {"rev-vdW-DF2": "none", "r²SCAN+rVV10": "none", "optB88-vdW": "none"}, "caveat": "Within rev-vdW-DF2's window, a long dose of the precursor by itself favours solid C. It might go on decomposing on that solid, which the model can't show, so a real window may end far lower.", "solids_within_a_cycle": "At 350 °C rev-vdW-DF2 favours solid C after Ni(iPr-dad)2, by 0.89 eV an atom. The model keeps such atoms on top, for another dose to remove, so a real film may be less pure, or that solid.", "self-limited growth, without the window's other conditions": {"rev-vdW-DF2": "250 to 400 °C", "r²SCAN+rVV10": "250 to 400 °C", "optB88-vdW": "250 to 400 °C", "RPBE": "none"}}}